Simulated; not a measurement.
{"formula": "Mg3Pd2Ga9", "space_group": "Immm", "property": "orbital make-up of the electronic states", "method": {"name": "r²SCAN, with Löwdin's projections of the states", "program": "our DFT code", "known_error": "In our tests on 61 crystals, our DFT code and VASP agreed within 0.05 eV on a centre and 1 point on a share nine times in ten, but another choice of orbitals often changes a share by 10 to 60% of itself, and typically moves a centre by 0.1 eV, or by 0.3 for an early metal's d and 0.7 for a metal's p."}, "notes": ["Our DFT code projects the states on free atoms' orbitals, made orthogonal by Löwdin's method, and our own script averages over energy, so counts and shares are approximate.", "A shell's centre is the mean energy of the middle 80% of its filled states, over all its element's atoms, and its marks are the means around their 10% and 90% points. Its count includes its share of the bonds, so a formally empty shell has one too.", "Energies are from the Fermi level, and states are counted down to −12 eV, or −17 for Ga 4s and Ga 4p. A shell may have gaps between its marks, so its centre is a mean and needn't be a level. Weight in a distant band can pull a mark far out, and the centre too.", "Densities of states are of both spins, and are converged to about 5%, except beside narrow peaks and in dips. Those at the Fermi level are averaged over about 0.1 eV, so beside a steep edge they take in its tail.", "The rest of the states lies in shells that aren't named, such as most elements' outer s, or in no orbital, as between the atoms. Most metals' empty p shells aren't projected on, so their neighbours' counts and shares take in part of that weight."], "values": {"filled_shells": {"Pd 4d": {"electrons_per_atom": 9.3, "centre_eV": -3.9, "lower_mark_eV": -5.5, "upper_mark_eV": -2.2}, "Ga 4s": {"electrons_per_atom": 1.1, "centre_eV": -6.9, "lower_mark_eV": -10.3, "upper_mark_eV": -1.9}, "Ga 4p": {"electrons_per_atom": 2.4, "centre_eV": -3.88, "lower_mark_eV": -8.6, "upper_mark_eV": -0.8}}, "states_at_the_fermi_level_per_eV_per_atom": 0.22, "mean_states_per_eV_per_atom_in_ranges_from_the_fermi_level": {"−1.5 to 0 eV": 0.31, "−0.3 to 0 eV": 0.24, "0 to 0.3 eV": 0.22, "0 to 1.5 eV": 0.29}, "shares_at_the_fermi_level_percent": {"Ga 4p": 67, "Ga 4s": 12, "Pd 4d": 11, "the rest": 10}, "states_at_the_fermi_level_per_eV_per_atom_of_its_element": {"Pd 4d": 0.18, "Ga 4s": 0.042, "Ga 4p": 0.23}}, "structure": {"cell": {"a": 4.116, "b": 9.779, "c": 11.855}, "sites": [["Mg", "2a", 0, 0, 0], ["Mg", "4i", 0, 0, 0.3015], ["Pd", "4h", 0, 0.1677, 0.5], ["Ga", "2d", 0.5, 0, 0.5], ["Ga", "8l", 0, 0.2858, 0.1408], ["Ga", "8l", 0, 0.3715, 0.3516]], "relaxed_in": "r²SCAN", "starting_structure": "a calculated one from the Alexandria database"}, "ground_state": {"method": "r²SCAN", "program": "our DFT code", "energy_above_hull_meV_per_atom": 18, "magnetic_order": "none"}, "notes_on_the_results": {"notes": ["Within 1.5 eV of the Fermi level the density of states, per eV and atom and averaged over about 0.1 eV, is highest (0.45) at the lower end of that range. Within 1.5 eV of the Fermi level it is lowest (0.22) at +0.20 eV."]}, "run_times": {"this_property": ["Our DFT code, r²SCAN single point with density of states (14 atoms, 9×9×9 k-mesh, 17×17×17 k-mesh for the density of states): 90 s on 16 vCPUs (AMD EPYC)."]}}